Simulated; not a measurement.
{"formula": "MnOF", "space_group": "Imma", "property": "band gap", "method": {"name": "HSE06, without phonons or spin–orbit coupling", "program": "dft", "known_error": "In our tests on 44 magnetic insulators of 3d metals, HSE06 missed the measured gap, mostly an edge of absorption, by 0.7 eV on average, and was usually too wide."}, "notes": ["Whether the gap is direct is judged in the zone of the magnetic cell, which is twice as large as the crystal's primitive cell and folds its bands.", "Excitations within a partly filled d shell can absorb light far below this gap.", "The remaining notes are on the crystal's structure and ground state.", "r²SCAN+U can choose the wrong magnetic order, or give one to a crystal that really has none."], "structure": {"cell": {"a": 3.757, "b": 4.312, "c": 9.229}, "sites": [["Mn", "4e", 0, 0.25, 0.1342], ["O", "4e", 0, 0.25, 0.3366], ["F", "4e", 0, 0.25, 0.9241]], "relaxed_in": "r²SCAN+U (U = 1.7 eV on Mn)", "starting_structure": "a calculated one from the Materials Project"}, "values": {"band_gap_eV": 3.26, "gap_type": "indirect", "least_direct_gap_eV": 3.47, "sizes_of_the_largest_moments_within_atomic_spheres_μB": {"Mn": 3.29}}, "ground_state": {"method": "r²SCAN+U", "program": "dft", "energy_above_hull_meV_per_atom": 36, "band_gap_eV": 1.68, "magnetic_order": "antiferromagnetic"}, "notes_on_the_results": {"notes": ["The remaining notes are on the crystal's structure and ground state.", "The crystal's relaxation began in space group C2/m with 6 atoms in the primitive cell, and ended within 0.03 Å of the higher symmetry of space group Imma.", "Another structure of this formula, one from the Materials Project in space group Cmmm, lies 22 meV per atom below the crystal."]}, "run_times": {"this_property": ["HSE06 single point with band energies (12 atoms, 54 k-points, bands at 6 k-points, spin-polarised): 15 s on 16 vCPUs (AMD EPYC)."]}}